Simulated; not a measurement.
{"series": "Cl atoms through sheets with no defect", "what_changes": "the sheet", "about": "These values are gathered from the members' own records, and the series may have further members that aren't given here. A pair of members is compared in the methods that have both. The methods disagree on it if two put it in opposite orders, each by more than any stated margin, and it's otherwise too close to tell if one is within that margin. Signs are counted likewise. A percentage is null where the mean size is within the margin. Agreement between methods doesn't show that they're right.", "quantities": [{"quantity": "the barrier for one neutral atom to pass through, from where it lands on the upper face (0 where it falls into the opening; a low one can hide a deep trap, as it leaves out the energy to get away), in eV", "methods_and_checks": ["Plane-wave PAW DFT in VASP 6.6.1, on a neutral, free-standing sheet. r²SCAN+rVV10 (in TaS₂ and NbS₂, rev-vdW-DF2) relaxed the minima and paths, which the learned potential PET-MAD-S 1.6 proposed, and the other functionals are single points at its structures. Energies are static, with no zero-point terms. This kind missed its only measured barrier: r²SCAN+rVV10 gives 4.2 eV for H through flat graphene, four times the 1.0 eV that one lab infers for it (Sun et al., arXiv:1912.09220), perhaps of another process. H's binding to graphene is within 3% of a value inferred from its lifetime on graphite, and Si's bond in graphene's vacancy within 4% of its imaged length. Six of seven observed sites or moments are right. The exception is H on h-BN, which is seen on B in a thin film, and here rests unbonded. Nothing is checked for the chalcogenides, or for a barrier at a defect. The search can miss a lower path or minimum. Two random cases that were searched again, harder and from another seed, gave the same within 1 meV, which is too few to say how often. The cell's size is still untested for atoms. The other functionals are at the main one's lattice constant, so part of their spread is strain. In graphene and h-BN, RPBE gains about 0.8 eV for each Å by which the sheet's bonds lengthen in all, which can be most of a low barrier, and rev-vdW-DF2 a third of that. "], "members": [{"member": "graphene", "note": "In r²SCAN+rVV10 the top lies 12.8 eV over the free atom, so a landed atom leaves the sheet more easily than it passes, unless leaving has as high a barrier, which wasn't calculated.", "r²SCAN+rVV10": 13.69, "HSE06+D3(BJ)": 14.04, "rev-vdW-DF2": 13.03, "RPBE+D3(0)": 12.85}, {"member": "hexagonal bilayer SiO₂", "note": "In r²SCAN+rVV10 the top lies 0.4 eV over the free atom, so a landed atom leaves the sheet more easily than it passes, unless leaving has as high a barrier, which wasn't calculated.", "r²SCAN+rVV10": 0.61, "HSE06+D3(BJ)": 0.77, "rev-vdW-DF2": 0.61, "RPBE+D3(0)": 0.95}, {"member": "monolayer 1H-MoS₂", "note": "In r²SCAN+rVV10 the top lies 7.1 eV over the free atom, so a landed atom leaves the sheet more easily than it passes, unless leaving has as high a barrier, which wasn't calculated.", "r²SCAN+rVV10": 7.9, "HSE06+D3(BJ)": 7.58, "rev-vdW-DF2": 7.58, "RPBE+D3(0)": 8.05}, {"member": "monolayer 1H-WSe₂", "note": "In r²SCAN+rVV10 the top lies 5.7 eV over the free atom, so a landed atom leaves the sheet more easily than it passes, unless leaving has as high a barrier, which wasn't calculated.", "r²SCAN+rVV10": 6.69, "HSE06+D3(BJ)": 6.37, "rev-vdW-DF2": 6.47, "RPBE+D3(0)": 7.02}, {"member": "monolayer 1H-WS₂", "note": "In r²SCAN+rVV10 the top lies 7.8 eV over the free atom, so a landed atom leaves the sheet more easily than it passes, unless leaving has as high a barrier, which wasn't calculated.", "r²SCAN+rVV10": 8.59, "HSE06+D3(BJ)": 8.38, "rev-vdW-DF2": 8.18, "RPBE+D3(0)": 8.82}, {"member": "monolayer h-BN", "note": "In r²SCAN+rVV10 the top lies 8.8 eV over the free atom, so a landed atom leaves the sheet more easily than it passes, unless leaving has as high a barrier, which wasn't calculated.", "r²SCAN+rVV10": 9.4, "HSE06+D3(BJ)": 9.69, "rev-vdW-DF2": 8.99, "RPBE+D3(0)": 8.61}]}, {"quantity": "the atom's binding energy in the deepest minimum that was found at the opening with the sheet's atoms in their places, from the free atom (positive where it binds), in eV", "methods_and_checks": ["Plane-wave PAW DFT in VASP 6.6.1, on a neutral, free-standing sheet. r²SCAN+rVV10 (in TaS₂ and NbS₂, rev-vdW-DF2) relaxed the minima and paths, which the learned potential PET-MAD-S 1.6 proposed, and the other functionals are single points at its structures. Energies are static, with no zero-point terms. This kind missed its only measured barrier: r²SCAN+rVV10 gives 4.2 eV for H through flat graphene, four times the 1.0 eV that one lab infers for it (Sun et al., arXiv:1912.09220), perhaps of another process. H's binding to graphene is within 3% of a value inferred from its lifetime on graphite, and Si's bond in graphene's vacancy within 4% of its imaged length. Six of seven observed sites or moments are right. The exception is H on h-BN, which is seen on B in a thin film, and here rests unbonded. Nothing is checked for the chalcogenides, or for a barrier at a defect. The search can miss a lower path or minimum. Two random cases that were searched again, harder and from another seed, gave the same within 1 meV, which is too few to say how often. The cell's size is still untested for atoms. The other functionals are at the main one's lattice constant, so part of their spread is strain. In graphene and h-BN, RPBE gains about 0.8 eV for each Å by which the sheet's bonds lengthen in all, which can be most of a low barrier, and rev-vdW-DF2 a third of that. "], "members": [{"member": "graphene", "r²SCAN+rVV10": 0.89, "HSE06+D3(BJ)": 0.68, "rev-vdW-DF2": 1.07, "RPBE+D3(0)": 0.99}, {"member": "hexagonal bilayer SiO₂", "r²SCAN+rVV10": 0.38, "rev-vdW-DF2": 0.39, "RPBE+D3(0)": 0.19}, {"member": "monolayer 1H-MoS₂", "r²SCAN+rVV10": 0.83, "HSE06+D3(BJ)": 0.8, "rev-vdW-DF2": 0.99, "RPBE+D3(0)": 0.86}, {"member": "monolayer 1H-WSe₂", "r²SCAN+rVV10": 0.96, "HSE06+D3(BJ)": 0.93, "rev-vdW-DF2": 1.16, "RPBE+D3(0)": 1.05}, {"member": "monolayer 1H-WS₂", "r²SCAN+rVV10": 0.8, "HSE06+D3(BJ)": 0.77, "rev-vdW-DF2": 0.96, "RPBE+D3(0)": 0.85}, {"member": "monolayer h-BN", "r²SCAN+rVV10": 0.64, "HSE06+D3(BJ)": 0.5, "rev-vdW-DF2": 0.74, "RPBE+D3(0)": 0.62}]}]}